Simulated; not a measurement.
{"formula": "TlBS3", "space_group": "P2_1/c", "property": "electric field gradients and quadrupole couplings", "method": {"name": "r²SCAN", "program": "dft", "known_error": "In our tests on 74 crystals, 83 quadrupole couplings of various elements lay typically 10% from the measured ones, and within 25% four times in five, though small ones can be far off."}, "notes": ["The gradients are for atoms at rest. Vzz is the tensor's principal value of largest size. A coupling is the size of eQVzz/h, for the isotope's tabulated quadrupole moment Q (Stone, IAEA, INDC(NDS)-0833, 2021). A site's number counts its element's sites in the structure's order.", "Spin–orbit coupling is left out, which can move the gradients at and beside Tl. In our tests it moved some heavy elements' by next to nothing, and Bi's in Bi₂Se₃ by over half.", "We haven't compared a gradient at Tl with measurement, so the known error doesn't cover it.", "The remaining notes are on the crystal's structure and ground state.", "The gap in r²SCAN is typically 20 to 30% too narrow, by our tests.", "With spin–orbit coupling a gap in r²SCAN is usually too narrow, so it needn't be nearer the real one than the gap without."], "caution": "Some of these results are doubtful; see the notes after them.", "values": {"sites": {"Tl": {"Vzz_1e21_V_per_m2": 9.12, "asymmetry": 0.96}, "B": {"Vzz_1e21_V_per_m2": -0.33, "asymmetry": 0.36, "Vzz_axis": "at 30° to its shortest bond (to S)", "isotope": "11B", "quadrupole_coupling_size_MHz": 0.324, "highest_NQR_line_MHz": 0.165}, "S1": {"Vzz_1e21_V_per_m2": -11.5, "asymmetry": 0.96, "isotope": "33S", "quadrupole_coupling_size_MHz": 19.4, "highest_NQR_line_MHz": 11.1}, "S2": {"Vzz_1e21_V_per_m2": 23.1, "asymmetry": 0.74, "isotope": "33S", "quadrupole_coupling_size_MHz": 38.8, "highest_NQR_line_MHz": 21.1}, "S3": {"Vzz_1e21_V_per_m2": 23.4, "asymmetry": 0.79, "isotope": "33S", "quadrupole_coupling_size_MHz": 39.3, "highest_NQR_line_MHz": 21.6}}}, "structure": {"cell": {"a": 6.954, "b": 11.937, "c": 5.796, "beta": 113.43}, "sites": [["Tl", "4e", 0.2485, 0.087, 0.2737], ["B", "4e", 0.1997, 0.7298, 0.1416], ["S", "4e", 0.0347, 0.6967, 0.7973], ["S", "4e", 0.31, 0.5962, 0.3299], ["S", "4e", 0.4441, 0.6816, 0.6694]], "relaxed_in": "r²SCAN", "starting_structure": "a measured one from the Crystallography Open Database"}, "ground_state": {"method": "r²SCAN", "program": "dft", "energy_above_hull_meV_per_atom": 8, "magnetic_order": "none"}, "notes_on_the_results": {"notes": ["By Löwdin's projections, B's p orbital along the axis of Vzz holds 0.79 electrons, and the two across it 0.77 each on average. These counts move charge from anions to cations, so they compare only between sites with like neighbours, and to about 0.03 electron. In our tests an imbalance of under 0.2 electron followed the gradient poorly.", "Where the asymmetry is near 1, Vzz's sign and axis say little."]}, "run_times": {"this_property": ["r²SCAN single point with electric field gradients (20 atoms, 96 k-points): 7 s on 16 vCPUs (AMD EPYC).", "r²SCAN single point (20 atoms, 96 k-points): 20 s on 16 vCPUs (AMD EPYC).", "Together these used 7.2 vCPU-minutes."]}}